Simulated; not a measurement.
{"formula": "RbAuSe", "space_group": "Cmcm", "property": "self-trapping of a carrier as a small polaron", "of": {"carrier": "hole"}, "method": {"name": "r²SCAN+rVV10 supercell at one k-point, searched from several distortions in PBEsol, with the carrier's self-interaction avoided by taking its energy from an orbital of the distorted, neutral cell and its forces from a run with a twentieth of it, and corrected for the cell's size", "program": "VASP 6.6.1, with our DFT code for the permittivities, and pydefect 0.10.1 for the correction", "known_error": "In 34 cases in oxides and halides, of which only three were free holes, it agreed with measurement on whether a carrier traps itself."}, "notes": ["A starting distortion around a single atom was calculated for Se and Au, and for no other element.", "The values leave out spin–orbit coupling.", "The remaining notes are on the crystal's structure and ground state.", "The gap in r²SCAN+rVV10 is typically 20 to 30% too narrow, by our tests.", "With spin–orbit coupling a gap in r²SCAN+rVV10 is usually too narrow, so it needn't be nearer the real one than the gap without."], "values": {"trapping_energy_eV": 0.0}, "structure": {"cell": {"a": 6.719, "b": 8.348, "c": 6.688}, "sites": [["Rb", "4c", 0, 0.3686, 0.25], ["Au", "4a", 0, 0, 0], ["Se", "4c", 0, 0.788, 0.25]], "relaxed_in": "r²SCAN+rVV10", "starting_structure": "a measured one from the Crystallography Open Database"}, "ground_state": {"method": "r²SCAN+rVV10", "program": "our DFT code", "energy_above_hull_meV_per_atom": 0, "magnetic_order": "none"}, "notes_on_the_results": {"notes": ["The supercell has 48 atoms, and its images lie 12.6 Å apart. In that cell, at one mean-value k-point, away from Γ, VASP relaxed two starting distortions with PBEsol, and then with r²SCAN+rVV10 the lowest that stayed localised. In r²SCAN+rVV10, at that k-point, the undistorted cell's highest filled orbital is 59% on Se, 33% on Au and 8% on Rb, counting only what lies within spheres about the atoms.", "No self-trapped hole was found. Held on a pair of Se that were 4.87 Å apart, it costs 0.15 eV more than a free hole at the valence-band top, and is on the verge of spreading out. So the trapping energy is given as 0. A large polaron, wider than the cell, isn't ruled out."]}, "run_times": {"this_property": ["Our DFT code, r²SCAN single point, 2 runs (6 atoms): 6 s (60 k-points) and 6 s (192 k-points) on 4 vCPUs (AMD EPYC).", "Our DFT code, r²SCAN single point with band energies, 4 runs (6 atoms, 60 k-points): from 6 s to 8 s (both of those: bands at 16 k-points) on 4 vCPUs (AMD EPYC), summing to 29 s.", "Our DFT code, r²SCAN DFPT Γ-point phonons, permittivity and Born charges with their ground state (6 atoms, 72 k-points, further k-points of its own for the field's response): 24 s on 16 vCPUs (AMD EPYC).", "pydefect, finite-size charge corrections, 3 runs: 2 to 4 s each on 4 vCPUs, summing to 9 s."]}}